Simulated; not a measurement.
{"formula": "MgSe", "space_group": "P6_3mc", "property": "refractive index and optical absorption", "method": {"name": "r²SCAN+rVV10 by independent particles, moved to HSE06's gap, without excitons, local fields, phonons or spin–orbit coupling", "program": "dft", "known_error": "In our tests on 54 crystals with direct gaps over 1.2 eV, it missed the refractive index measured below the gap by 3% on average, while Abbe numbers were about a quarter too high, and absorption near the edge was often only half the measured."}, "notes": ["The onsets share the error of HSE06's gap. In our tests on 150 semiconductors to which it gave 1 to 4 eV, HSE06 missed the measured gap by 0.3 eV on average, and was up to about 1 eV too narrow in ionic ones.", "The remaining notes are on the crystal's structure and ground state.", "A real form can lie above another if it is made at high pressure or temperature. DFT can also misrank two forms, as r²SCAN puts rutile above anatase, and hcp Co above bcc.", "The gap in r²SCAN+rVV10 is typically 20 to 30% too narrow, by our tests."], "caution": "Some of these results are doubtful; see the notes after them.", "structure": {"cell": {"a": 4.208, "c": 6.791}, "sites": [["Mg", "2b", "1/3", "2/3", 0], ["Se", "2b", "1/3", "2/3", 0.3787]], "relaxed_in": "r²SCAN+rVV10", "starting_structure": "a calculated one from the Materials Project"}, "values": {"refractive_index_at_long_wavelengths": 2.09, "electronic_permittivity": 4.35, "refractive_index_at_589_nm": 2.17, "refractive_index_at_589_nm_by_polarisation": {"across c": 2.16, "along c": 2.18}, "birefringence_at_long_wavelengths": 0.016, "birefringence_at_589_nm": 0.02, "abbe_number": 19, "onset_of_direct_absorption_at_1_per_μm_eV": 3.75, "onset_above_band_gap_eV": 0.06, "onset_of_direct_absorption_at_10_per_μm_eV": 4.87, "direct_absorption_at_589_nm_per_μm": 0, "efficiency_of_an_ideal_solar_cell_0.5_μm_thick_by_direct_absorption_percent": 0.4}, "measured": ["Measured on MgSe (rock-salt, Fm-3m): electronic permittivity 5.95.", "Measured on MgSe (rock salt, Fm-3m): electronic permittivity 5.9.", "Measured on MgSe (rock salt, Fm-3m): refractive index 2.44 (at 589 nm).", "Measured on MgSe (phase not stated): refractive index 2.44 (at 589 nm).", "Measured on MgSe (phase not stated): refractive index 2.42 (at 589 nm)."], "ground_state": {"method": "r²SCAN+rVV10", "program": "dft", "energy_above_hull_meV_per_atom": 19, "magnetic_order": "none"}, "notes_on_the_results": {"notes": ["Every transition is moved up by 0.35 eV, which makes the least direct gap 3.69 eV, as in HSE06. That is also its band gap.", "The transition across r²SCAN+rVV10's least direct gap, at Γ, is allowed: its Kane energy 2|p|²/m is 4.4 eV, as a mean over polarisations (0.00 across c and 13 along c). Another strong transition lies only 0.07 eV higher, and isn't counted.", "The polarisations' onsets lie close together: their spread, from where one reaches 1 per μm to where all do, is 0.07 eV.", "Up to 11 eV, the mean ε₂, smoothed, has peaks of 11 at 6.4 eV and 8.1 at 8.4 eV.", "Spin–orbit coupling, which is left out, narrows the least direct gap by 0.12 eV, and may move the onsets by as much.", "The remaining notes are on the crystal's structure and ground state.", "The crystal lies 19 meV per atom above another structure of this formula, a measured one (COD 9008673) in space group Fm-3m."]}, "run_times": {"this_property": ["HSE06 single point with band energies (4 atoms, 75 k-points, bands at 1 k-point): 5 s on 16 vCPUs (AMD EPYC).", "r²SCAN+rVV10 single point with independent-particle optics, 2 runs (4 atoms, 196 k-points): 5 s (1 k-point for the optics, 9 empty bands) and 24 s (20 empty bands) on 4 vCPUs (AMD EPYC).", "Together these used 3.3 vCPU-minutes."]}}